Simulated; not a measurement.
{"formula": "InAs", "space_group": "F-43m", "property": "point defect", "of": {"defect": "O on As's site"}, "method": {"name": "r²SCAN+rVV10 supercell at one k-point, searched from several starting structures in PBEsol, corrected for its size, and set against HSE06's band edges, with the energies of the states that are stable or nearly so from a larger supercell of 128 atoms", "program": "VASP 6.6.1, with our DFT code for the band edges and the permittivity, and pydefect 0.10.1 for the correction", "known_error": "Twenty donors' levels were 0.15 eV from measured ones on average, but the seven deeper than 0.1 eV were 0.4 off and the worst 1.4; formation energies were 0.5 eV off for Schottky and Frenkel pairs, nearly all in halides, and a like calculation of neutral oxygen vacancies was 0.8 eV off; those tests had no larger supercell."}, "notes": ["Charges from +1 to −3 were calculated, in a supercell of 54 atoms whose images lie 12.9 Å apart. There, at one mean-value k-point, away from Γ, VASP relaxed 15 defect structures with PBEsol, and then, with r²SCAN+rVV10, the best at each charge that the defect held. A relaxation stops, often at its first step in the second functional, once it is predicted to gain under 4 meV more in the first or 8 meV in the second, and that gain is counted. One that runs out of steps may have up to 50 meV left. The size correction (after Kumagai and Oba) uses a static permittivity of 14.9, from our DFT code's perturbation theory with r²SCAN. That functional gives this crystal a direct gap of only 0.15 eV, so the permittivity is a rough one, from a coarse k-mesh that avoids the points of high symmetry.", "O₂ is taken as no richer than at 1000 K and 1 bar, and all else is at 0 K.", "Only the nearest neighbours are listed, so longer bonds may be left out."], "caution": "Some of these results are doubtful; see the notes after them.", "structure": {"cell": {"a": 6.082}, "sites": [["In", "4a", 0, 0, 0], ["As", "4c", 0.25, 0.25, 0.25]], "relaxed_in": "r²SCAN+rVV10", "starting_structure": "a measured one from the Crystallography Open Database"}, "values": {"host_band_gap_eV": 0.43, "stable_charges": [1, 0], "further_charges_may_be_stable": true, "transition_levels": [{"charges": "+1/0", "above_valence_band_eV": null, "below_conduction_band_eV": null}], "formation_energy_with_fermi_level_at_valence_band_top_eV": {"+1": 1.24, "0": null}, "formation_energy_with_fermi_level_in_mid_gap_eV": 1.45, "growth_for_these_energies": {"favours_the_defect": "most", "chemical_potentials_from_elements_at_0_K_eV": {"O": -3.18, "As": -0.72}, "in_equilibrium_with": ["elemental In", "solid In₂O₃ from the Materials Project"]}}, "ground_state": {"method": "r²SCAN+rVV10", "program": "our DFT code", "energy_above_hull_meV_per_atom": 0, "magnetic_order": "none"}, "notes_on_the_results": {"notes": ["Aligned by the mean electrostatic potential, HSE06's valence-band top lies 0.14 eV below r²SCAN+rVV10's, and its conduction-band bottom 0.15 eV above r²SCAN+rVV10's, whose gap is 0.13 eV with the supercell's settings. Unless it is said below, a deep level stays put while those edges move, so its depth changes by that edge's shift.", "With r²SCAN+rVV10, VASP also relaxed the states that are stable or nearly so in a larger supercell, of 128 atoms whose images lie 17.2 Å apart, and corrected them likewise. That changed their energies by −0.16 eV at +1 and −0.07 eV at 0. The results include those changes, while the structures and any other state's energy are the first cell's. Counting from the valence-band top, the first cell alone gave (+1/0) not settled. A still larger cell might move the formation energy by up to as much again, either way.", "The level (+1/0) isn't settled: at a charge of 0, not every starting structure settled in the search for a distortion that traps its electron. It isn't known whether the defect can turn negative.", "At a charge of +1, it has 4 In at 2.33 to 2.43 Å, where As had 4 In at 2.63 Å.", "These further numbers aren't settled. By r²SCAN+rVV10's own states, at +1, 0, −1, −2 and −3, (+1/0) lies 0.16 eV inside the conduction band.", "These numbers aren't settled, and are only for information. With the Fermi level at the valence-band top, the formation energy came out at 1.66 eV or less at a charge of 0. A bound isn't a run's energy, but that of the next charge with a weakly bound carrier added.", "With the Fermi level at the valence-band top, the formation energy is 2.63 eV at a charge of −1, 4.29 eV at −2 and 5.84 eV at −3. By these runs those charges are never stable, and in a larger cell the defect may not keep them.", "The remaining notes are on the crystal's structure and ground state.", "In r²SCAN+rVV10, a gap as narrow as this crystal's is often half the real one, or less."]}, "run_times": {"this_property": ["Our DFT code, r²SCAN single point, 2 runs (2 atoms): 2 s (6×6×6 k-mesh) and 6 s (9×9×9 k-mesh) on 4 vCPUs (AMD EPYC 9R45).", "Our DFT code, r²SCAN single point with band energies, 4 runs (2 atoms, 7×7×7 k-mesh): from 3 s (bands at 2 k-points) to 5 s (bands at 4 k-points) on 4 vCPUs, summing to 16 s.", "Our DFT code, HSE06 single point with band energies, 2 runs (2 atoms, 7×7×7 k-mesh): 5 s (bands at 1 k-point) and 17 s (bands at 2 k-points) on 16 vCPUs (AMD EPYC).", "Our DFT code, r²SCAN DFPT permittivity and Born charges with their ground state (2 atoms, 5×5×5 k-mesh): 16 s on 4 vCPUs (Intel Xeon Platinum 8488C).", "Our DFT code, r²SCAN DFPT Γ-point phonons with their ground state (2 atoms, 5×5×5 k-mesh): 31 s on 4 vCPUs (Intel Xeon Platinum 8259CL).", "pydefect, finite-size charge corrections, 21 runs: 2 to 3 s each on 4 vCPUs, summing to 46 s.", "Its runs, timed or not, include those on the perfect crystal, and any on an element, but not those behind its hull of competing phases."]}}